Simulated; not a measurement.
{"formula": "Cs3Bi2Br9", "space_group": "P-3m1", "property": "point defect", "of": {"defect": "interstitial H"}, "method": {"name": "r²SCAN+rVV10 supercell at one k-point, searched from several starting structures in PBEsol, corrected for its size, and set against HSE06's band edges", "program": "VASP 6.6.1, with our DFT code for the band edges and the permittivity, and pydefect 0.10.1 for the correction", "known_error": "Hydrogen's levels were 0.07 eV from measured ones on average in eight semiconductors, though in wide gaps it came out deep where a shallow state is also seen; formation energies were 0.5 eV off for Schottky and Frenkel pairs, nearly all in halides, and a like calculation of neutral oxygen vacancies was 0.8 eV off."}, "notes": ["Charges from +1 to −1 were calculated, in a supercell of 56 atoms whose images lie 9.8 Å apart. There, at one mean-value k-point, away from Γ, VASP relaxed twelve defect structures with PBEsol, and then, with r²SCAN+rVV10, the best at each charge that the defect held. A relaxation stops, often at its first step in the second functional, once it is predicted to gain under 4 meV more in the first or 8 meV in the second, and that gain is counted. One that runs out of steps may have up to 50 meV left. The size correction (after Kumagai and Oba) uses a static permittivity taken as 9.5 to 9.7 by axis. In our DFT code's perturbation theory with r²SCAN a polar vibration is too near zero in frequency to fix the permittivity, and that vibration is taken as real and very soft.", "H₂ is taken as no richer than at 1000 K and 1 bar, and all else is at 0 K. Steam and hydrogen's other gaseous compounds are counted only as solids at 0 K, so in a crystal that hydrogen reduces easily the true formation energy is higher.", "Only its likeliest places were calculated, so a lower one may have been missed. Only the nearest neighbours are listed, so longer bonds may be left out. In such a compound of Bi, HSE06's gap may be too wide as well as too narrow, and the levels' depths err with it. The edges' error also passes into the formation energies of charged states, and of those with a shallow or localised carrier.", "The remaining notes are on the crystal's structure and ground state.", "Without spin–orbit coupling, the gap in r²SCAN+rVV10 of a compound of Pb, Bi or Po can be far wider than the real one, as it is in PbTe and Bi₂Te₃.", "With spin–orbit coupling a gap in r²SCAN+rVV10 is usually too narrow, so it needn't be nearer the real one than the gap without."], "caution": "Some of these results are doubtful; see the notes after them.", "structure": {"cell": {"a": 7.896, "c": 9.798}, "sites": [["Cs", "1a", 0, 0, 0], ["Cs", "2d", "1/3", "2/3", 0.336], ["Bi", "2d", "1/3", "2/3", 0.8068], ["Br", "3e", 0.5, 0, 0], ["Br", "6i", 0.1638, 0.8362, 0.6593]], "relaxed_in": "r²SCAN+rVV10", "starting_structure": "a measured one from the Crystallography Open Database"}, "values": {"host_band_gap_eV": 3.13, "stable_charges": [1, -1], "further_charges_may_be_stable": true, "transition_levels": [{"charges": "+1/-1", "above_valence_band_eV": 1.79, "below_conduction_band_eV": 1.34}], "formation_energy_with_fermi_level_at_valence_band_top_eV": {"+1": 0.22, "-1": 3.79}, "formation_energy_with_fermi_level_in_mid_gap_eV": 1.78, "growth_for_these_energies": {"favours_the_defect": "most", "chemical_potentials_from_elements_at_0_K_eV": {"H": -0.71}, "in_equilibrium_with": ["H₂ gas at 1000 K and 1 bar"]}}, "ground_state": {"method": "r²SCAN+rVV10", "program": "our DFT code", "energy_above_hull_meV_per_atom": 0, "magnetic_order": "none"}, "notes_on_the_results": {"notes": ["Aligned by the mean electrostatic potential, HSE06's valence-band top lies 0.24 eV below r²SCAN+rVV10's, and its conduction-band bottom 0.14 eV above r²SCAN+rVV10's, whose gap is 2.75 eV with the supercell's settings. These values leave out spin–orbit coupling, which narrows the ground state's gap by 0.85 eV. Unless it is said below, a deep level stays put while those edges move, so its depth changes by that edge's shift.", "The level (+1/−1) takes more than one electron at once, but there the charge 0 lies 0.08 eV higher with its electron self-trapped (and its self-interaction taken out), so near that a negative U isn't shown.", "At a charge of +1, it has 2 Br at 1.65 to 1.76 Å. At a charge of −1, it has 1 Bi at 1.85 Å and 1 Cs at 2.67 Å.", "The following capture's numbers are only for information, and aren't settled, since one of its two states is never stable. At a charge of 0 the defect can capture a hole from the valence-band top, which frees 1.87 eV. The atoms then move, by 11.8 amu^½ Å in mass-weighted distance, and give 0.87 eV to phonons, so the emission peaks at 1.00 eV. Of that relaxation, 0.23 eV is the correction for the cell's size, mostly for the ions' polarisation beyond it. The motion and its forces are only those within the cell. By the forces that set off that motion, the phonons' mean energy is 30 meV, and so the Huang–Rhys factor is 29. That makes the band 0.38 eV wide at half its height in the cold, and 0.53 eV at 300 K. The two states' parabolas cross 0.29 eV up, which is the classical barrier to capture without light. Any error in HSE06's gap passes into these energies. This capture is at the level (+1/0), 1.87 eV above the valence-band top and 1.26 eV below the conduction-band bottom. That isn't among the levels above, since the state at a charge of 0 misses being stable by 0.08 eV where it comes nearest. In that state the electron traps itself. 58% of its orbital is on one Bi, with 9% on one Br nearby. The Bi's 6 bonds to Br, of 2.73 to 3.01 Å, change by between −0.02 and +0.34 Å. The Bi moves 0.19 Å relative to those neighbours. Another bond of 1.65 Å, between one Br and one H, lengthens by 0.43 Å.", "At a charge of −1 at least one starting structure didn't settle, or rearranged the whole cell, and is left out.", "With the Fermi level at the valence-band top, the formation energy is 2.09 eV at a charge of 0. By these runs that charge is never stable.", "Another form of this crystal is 4 meV per atom lower, so this one may be unstable to a distortion that this supercell can't hold."]}, "run_times": {"this_property": ["Our DFT code, r²SCAN single point, 2 runs (14 atoms): 8 s (18 k-points) and 23 s (100 k-points) on 4 vCPUs (AMD EPYC).", "Our DFT code, r²SCAN single point with band energies (14 atoms, 18 k-points, bands at 45 k-points): 11 s on 16 vCPUs (AMD EPYC).", "Our DFT code, r²SCAN single point with band energies (14 atoms, 18 k-points, bands at 15 k-points): 18 s on 4 vCPUs (AMD EPYC).", "Our DFT code, HSE06 single point with band energies (14 atoms, 18 k-points, bands at 2 k-points): 85 s on 16 vCPUs (Intel Xeon).", "Our DFT code, r²SCAN single point with band energies (14 atoms, 36 k-points, bands at 4 k-points): 14 s on 4 vCPUs (Intel Xeon).", "Our DFT code, r²SCAN DFPT Γ-point phonons, permittivity and Born charges with their ground state (14 atoms, 36 k-points, further k-points of its own for the field's response): 56 s on 16 vCPUs (Intel Xeon).", "pydefect, finite-size charge corrections, 20 runs: 2 to 4 s each on 4 vCPUs, summing to 51 s.", "Its runs, timed or not, include those on the perfect crystal, and any on an element, but not those behind its hull of competing phases."]}}